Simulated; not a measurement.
{"property": "capture of carriers at a defect's level", "host": "monoclinic ZrO₂", "formula": "ZrO2", "space_group": "P2_1/c", "defect": "As on a site of O", "symbol": "As_O", "level": "(+6/+5)", "lies_on": "site 2 of O's 2 kinds (3 Zr at a mean 2.09 Å in the crystal)", "method": "Every value is calculated by DFT, and not measured, in our plane-wave PAW DFT code. Each is under its method's name: the screened hybrid HSE06; DD-r²SCAN, which is r²SCAN with a share of 1/ε∞ = 0.206 of unscreened exact exchange; the middle-range hybrid HISS; or plain r²SCAN, whose gap is too narrow. The cell has 144 sites, on r²SCAN's lattice, with one mean-value k-point and smooth cutoffs centred on 510 eV (HSE06 and HISS) and 540 eV (DD-r²SCAN and r²SCAN). Each charge's start came from a search of many sites, shapes and spins in r²SCAN and HSE06. HSE06 relaxed those starts. To find two states that a downhill path joins, one charge's structure is then given the other charge and relaxed. Each method relaxed both states at those spins, and followed each along the line through the minima, with closed shells kept unpolarised. Lower electronic states were searched for at both minima's structures, and not at the other points. The points take a looser SCF tolerance than the default, which moved a test's energy by under 0.2 meV. Where the carrier leaves its orbital on the defect, the difference of the two curves is extended as a straight line. Levels have Kumagai and Oba's correction (Phys. Rev. B 89, 195205), and count from that method's own band edges. The ions beyond the cell are added, as a second vibration that a point charge displaces, to the relaxation energies, Huang–Rhys factors, light, barriers and cross-sections. Cross-sections follow Alkauskas, Yan and Van de Walle (Phys. Rev. B 90, 075202), on each method's anharmonic curves. All take HSE06's electron–phonon coupling with the bands within 26 meV of the edge, uncorrected for the cell's charge, and a point charge's Sommerfeld factor at HSE06's harmonic mean mass. That analysis is by our own code. There is no spin–orbit coupling, dispersion term, vibrational entropy or narrowing of the gap by vibrations.", "lab_check": {"result": "This kind missed most of the marks that were set before it was compared with measurements. Only its levels passed. The figures are HSE06's, mostly for Si, Ge and GaN, and no gate oxide or silicon nitride was checked.", "levels": "Passed in HSE06 and DD-r²SCAN, and missed in the other two. 55 of 57 were found, and missed by 0.13 eV on average (10% of the gap), and by up to 0.67. DD-r²SCAN's missed by 0.13, HISS's by 0.18 and r²SCAN's by 0.28. Differences within a host missed by 0.14 eV, which is 90% of their mean size, though those over 0.2 eV had the right sign in 93% of pairs. The only three in oxides (Ga₂O₃ and ZnO) were all about 0.4 eV too shallow (34 to 71% of their depth). HSE06's gaps of GaN and AlN are 8% too narrow, and the other hybrids' 5 to 16% too wide. Oxides' gaps may be further off.", "relaxation_energies": "Missed. 20 were too large by 0.17 eV on average (53% of the measured mean), as an offset and not a factor, and the other hybrids' were larger still. In GaN about 0.07 eV of that comes from how the measured ones are defined. Changes within a host were good to 28%, and those over 0.1 eV had the right sign in 96% of pairs. Ten phonon energies were 37% too low, largely as they leave out the ions beyond the cell.", "light": "Missed. All 16 energies were too low, by 0.45 eV on average (17%; DD-r²SCAN's missed by 12% and HISS's by 11%) and by up to 1.3 in ZnO, though changes over 0.2 eV within a host all had the right sign. Ten widths in GaN were within 11% on average, but their order was unreliable.", "cross_sections": "Missed badly. 30 of 44 got a value. The 16 that release under three times their relaxation energy were off by a median factor of 10, and by up to 10⁵. The other 14 were off by a median factor of about 6,000, and by up to 10¹⁰ or more, nearly all too low, as were all 7 at attractive centres.", "barriers": "Missed. The cross-sections' own had a value for only 11, which missed by 0.02 eV on average, or as much as their size. Of the 16 classical barriers on the curves, 8 were under 0.1 eV, and the rest were 0.12 to 2.3 eV. So a high barrier or a small cross-section here doesn't show that the real capture is slow."}, "known_error": "A random sample, of 69 levels of 25 defects, was repeated in HSE06 in a cell about twice as large, at one k-point. In gaps over 2 eV the levels moved by 0.3% of the gap on average, the relaxation energies by 1.5% of their mean and the barriers by 5% of theirs. In narrower gaps those were 1.3%, 7% and 27%, the last mostly in a few cases. Cross-sections typically moved under twofold, but at worst by over 10⁵ (in Ge). By the later, fuller set of those repeats, about one in nine distances between the minima, and one in seven Huang–Rhys factors, moved by 10% or more. Searching 26 crossings in all coordinates changed their barriers by about 20% of their mean, and lowered 5 by over 0.1 eV. In a small cell, VASP's HSE06 repeated 172 sums of the two relaxation energies to 0.3% of their mean in the wider gaps, and to 0.5% in the narrower. In one more it ended in another electronic state, and was 55% higher. A barrier that rests on an extended curve is rough. Searching 47 defects again, with three times the random moves, found a state that was over 0.1 eV lower at 5 of their 154 stable charges (3%), all in oxides.", "definitions": "Q is the mass-weighted distance along the straight line from the higher charge's minimum (x = 0) to the lower's (x = 1). A charge's relaxation energy is its energy at the other's structure above its own minimum. Its phonon energy is from the cell's curvature along Q about that minimum, and its Huang–Rhys factor counts the phonons in its relaxation. A barrier on the curves is the least classical energy at which the two states meet, with the carrier at its band's edge. Tunnelling or a crossing off the line can make a real activation energy far lower, and a repulsive centre's field adds to it. Marcus's is (released − λ)²/4λ, for the mean relaxation energy λ, where the two are within twofold. A capture is inverted if it releases more than the final charge's relaxation energy. Light's energies are vertical ones, between the level and that band's edge. They're given where they lie in the gap and both charges keep the carrier on the defect, and don't show that it glows. A width is at half height, for a Gaussian. It takes one vibration along the line for all those in the cell, and so is narrower than they would give wherever soft and stiff ones both take part. A cross-section is for direct capture by many phonons alone, into one final structure, and is the coefficient over √(3kT/m), with the density-of-states mass. It leaves out capture through excited or hydrogen-like states, other vibrations, Auger capture and light, so a real one can be far larger. The carrier is taken to be in its band, though many oxides trap holes by themselves. A host's atom between the sites, with an empty site beside it, has sometimes just swung aside by about 1 Å, with its bonds whole. A small v is a vacancy.", "notes_with_values_in_HSE06_unless_they_name_another_method": ["In this host HSE06 traps a hole with no defect, about 0.18 eV from its band's edge. So a defect binds one only by as much as its level is deeper than that.", "Some of these results are doubtful; see the notes after them."], "band_gap_eV": {"HSE06": 5.29, "DD-r²SCAN": 6.01, "HISS": 6.14, "r²SCAN": 4.15}, "level_above_valence_band_eV": {"HSE06": 1.08, "DD-r²SCAN": 1.46, "HISS": 1.54, "r²SCAN": 0.38}, "distance_between_the_minima_u½Å": {"HSE06": 3.61, "DD-r²SCAN": 3.74, "HISS": 3.74, "r²SCAN": 3.63}, "longest_move_of_an_atom_Å": {"HSE06": 0.37, "DD-r²SCAN": 0.38, "HISS": 0.37, "r²SCAN": 0.4}, "part_of_each_relaxation_energy_from_ions_beyond_the_cell_eV": 0.27, "states": [{"charge": 6, "net_spin_μB": 1, "structure_in_HSE06": "One As lies between the sites, with 4 O at 1.73 to 1.97 Å and 1 Zr at 2.81 Å. One O lies between the sites, with 1 As at 1.74 Å, 2 Zr at 2.11 to 2.76 Å and 4 O at 2.63 to 2.71 Å. A 3-fold site of O is empty, 2.42 Å from the As and 1.16 Å from the O. A 3-fold site of O is empty, 2.68 Å from the As and 1.81 Å from the O. The two empty sites are 2.85 Å apart. Those two atoms are 1.74 Å apart.", "relaxation_is_a_rough_one_from_an_extended_curve_in": "r²SCAN", "relaxation_energy_eV": {"HSE06": 1.29, "DD-r²SCAN": 1.35, "HISS": 1.45, "r²SCAN": 1.16}, "phonon_energy_meV": {"HSE06": 27, "DD-r²SCAN": 28, "HISS": 29, "r²SCAN": 25}, "Huang_Rhys_factor": {"HSE06": 40.0, "DD-r²SCAN": 42.0, "HISS": 44.0, "r²SCAN": 38.0}}, {"charge": 5, "net_spin_μB": 0, "structure_in_HSE06": "One As lies between the sites, with 3 O at 1.75 to 1.79 Å and 3 Zr at 2.76 to 2.86 Å. A 3-fold site of O is empty, 2.83 Å from the As.", "relaxation_energy_eV": {"HSE06": 1.54, "DD-r²SCAN": 1.63, "HISS": 1.75, "r²SCAN": 1.41}, "phonon_energy_meV": {"HSE06": 30, "DD-r²SCAN": 30, "HISS": 31, "r²SCAN": 28}, "Huang_Rhys_factor": {"HSE06": 46.0, "DD-r²SCAN": 49.0, "HISS": 51.0, "r²SCAN": 44.0}}], "electron_capture": {"reaction": "As_O(+6) + e⁻ → As_O(+5)", "centre": "attractive", "energy_released_eV": {"HSE06": 4.21, "DD-r²SCAN": 4.55, "HISS": 4.59, "r²SCAN": 3.77}, "Marcus's_barrier_eV": {"HSE06": 1.38, "DD-r²SCAN": 1.57, "HISS": 1.4, "r²SCAN": 1.19}, "emitted_light_eV": {"HSE06": 2.67, "DD-r²SCAN": 2.92, "HISS": 2.85, "r²SCAN": 2.36}, "its_width_at_0_K_eV": {"HSE06": 0.57, "DD-r²SCAN": 0.58, "HISS": 0.61, "r²SCAN": 0.55}, "absorbed_light_that_frees_the_carrier_eV": {"DD-r²SCAN": 5.9, "HISS": 6.04}, "doubts_on_the_cross_section": "An attractive centre often captures much faster through its hydrogen-like states.", "direct_multiphonon_cross_section_at_300_K_cm²": {"HSE06": "under 1e-24", "DD-r²SCAN": "under 1e-24", "HISS": "under 1e-24", "r²SCAN": "under 1e-24"}, "in_HSE06": {"coupling_eV_per_u½Å": 0.0058, "coupling_taken_at": "As_O(+5)", "Sommerfeld_factor_at_300_K": 58.0}}, "hole_capture": {"reaction": "As_O(+5) + h⁺ → As_O(+6)", "centre": "repulsive", "energy_released_eV": {"HSE06": 1.08, "DD-r²SCAN": 1.46, "HISS": 1.54, "r²SCAN": 0.38}, "barrier_on_the_curves_eV": {"HSE06": 0.01, "DD-r²SCAN": 0.0, "HISS": 0.0}, "Marcus's_barrier_eV": {"HSE06": 0.02, "DD-r²SCAN": 0.0, "HISS": 0.0, "r²SCAN": 0.16}, "emitted_light_eV": {"DD-r²SCAN": 0.11, "HISS": 0.1}, "absorbed_light_that_frees_the_carrier_eV": {"HSE06": 2.62, "DD-r²SCAN": 3.09, "HISS": 3.29, "r²SCAN": 1.8}, "doubts_on_the_cross_section": "A point charge overstates the repulsion of so heavy or weakly screened a carrier.", "direct_multiphonon_cross_section_at_300_K_cm²": {"HSE06": "under 1e-24", "DD-r²SCAN": "under 1e-24", "HISS": "under 1e-24", "r²SCAN": "under 1e-24"}, "in_HSE06": {"coupling_eV_per_u½Å": 0.004, "coupling_taken_at": "As_O(+6)", "Sommerfeld_factor_at_300_K": 2.6e-10}}, "agreement_between_methods": {"the_level_lies": {"in the gap's lower half": "HSE06, DD-r²SCAN, HISS and r²SCAN"}, "the_lower_barrier_on_the_curves_is": {"the hole's": "HSE06, DD-r²SCAN, HISS and r²SCAN"}, "the_electron's_capture_is": {"inverted": "HSE06, DD-r²SCAN, HISS and r²SCAN"}, "the_hole's_capture_is": {"not inverted": "HSE06 and r²SCAN", "inverted": "DD-r²SCAN and HISS"}, "range_of_λ_among_the_hybrids_as_percent_of_its_mean": 12}, "atoms_in_HSE06": {"orbital_that_takes_the_carrier": "By Löwdin's projections at x = 0.5 and one k-point, which can make like atoms differ, it has 34% on As1 (mostly s), 13% on O4 (mostly p), 12% on O3 (mostly p), 8% on O6 (mostly p), 6% on O1 (mostly p) and 5% on O8 (mostly p), and 2% on the half of the atoms that is furthest from the defect.", "bonds_and_near_distances_that_change_most_Å_from_+6_to_+5": ["O4–As1 1.975 → 2.345", "Zr5–O1 3.070 → 2.729", "Zr2–O1 2.760 → 2.485", "O4–Zr6 2.324 → 2.130", "Zr5–As1 2.944 → 2.755", "Zr7–O6 2.425 → 2.265"], "columns": "atom | place at x = 0, in Å from the defect's middle | move to x = 1, in Å | moments at x = 0 and 1, in μB | Bader charges likewise", "nearest_atoms": ["As1 | 0.42 -0.51 1.34 | -0.04 0.19 0.12 | 0.31 0.00 | 2.21 1.77", "O1 | -0.12 0.29 -0.11 | 0.07 0.35 0.11 | 0.05 0.00 | -1.30 -1.32", "O2 | -0.70 -1.82 1.42 | 0.01 0.12 -0.09 | 0.02 0.00 | -1.33 -1.34", "O3 | -0.41 0.58 2.48 | -0.15 0.07 0.11 | 0.16 0.00 | -1.28 -1.31", "O4 | 1.82 -1.58 0.45 | 0.19 -0.05 -0.04 | 0.15 0.00 | -1.33 -1.38", "Zr1 | 1.70 -0.04 -1.12 | 0.02 0.00 0.09 | 0.01 0.00 | 2.65 2.65", "O5 | -2.39 -1.64 -1.90 | 0.03 0.01 0.01 | 0.00 0.00 | -1.40 -1.40", "Zr2 | -1.72 2.52 -0.43 | 0.05 -0.03 0.01 | 0.00 0.00 | 2.73 2.74", "Zr3 | -1.21 -0.45 -3.15 | 0.01 0.00 -0.01 | 0.00 0.00 | 2.74 2.73", "Zr4 | -1.74 -2.94 -0.33 | 0.00 0.01 0.00 | 0.00 0.00 | 2.72 2.72", "Zr5 | 1.01 2.33 1.88 | 0.02 0.01 -0.04 | 0.01 0.00 | 2.70 2.68", "O6 | 1.47 -1.67 3.11 | 0.05 -0.08 0.08 | 0.09 0.00 | -1.36 -1.38", "Zr6 | 3.62 -2.74 -0.45 | 0.00 0.01 -0.01 | 0.02 0.00 | 2.74 2.74", "Zr7 | 2.72 -2.75 4.89 | -0.01 0.01 -0.03 | 0.01 0.00 | 2.76 2.76"]}, "curves_in_HSE06": {"columns": "x | Q in u½Å | the cell's energy in eV above its own minimum, of As_O(+6) | of As_O(+5). Brackets mark a point that the curve leaves out, as one charge's electrons are changing their state there or before it, and a dash one that wasn't obtained.", "points": ["-1.20 | -4.35 | 2.675 | (6.175)", "-0.95 | -3.43 | 1.458 | 4.725", "-0.67 | -2.42 | 0.643 | 3.461", "-0.36 | -1.30 | 0.165 | 2.310", "0.00 | 0.00 | 0.000 | 1.271", "0.25 | 0.90 | 0.070 | 0.725", "0.50 | 1.81 | 0.268 | 0.328", "0.75 | 2.71 | 0.586 | 0.084", "1.00 | 3.61 | 1.019 | 0.000", "1.33 | 4.79 | 1.748 | 0.150", "1.65 | 5.95 | (2.360) | 0.616", "1.96 | 7.08 | – | 1.419", "2.27 | 8.21 | – | 2.623"]}, "host_crystal": {"primitive_cell_Å": ["5.1534 0.0000 -0.0098", "0.0000 5.2249 0.0000", "-0.8617 0.0000 5.2606"], "supercell_matrix": [[-1, -2, -1], [1, -2, 1], [-2, 1, 1]], "nearest_image_Å": 12.5, "means_over_directions_in_r²SCAN": {"optical_permittivity": 4.86, "static_permittivity": 20.1, "mean_longitudinal_optical_phonon_meV": 87}, "masses_of_one_band_and_valley_in_HSE06": {"electron": {"density_of_states": 3.1, "harmonic_mean": 1.4}, "hole": {"density_of_states": 3.3, "harmonic_mean": 2.6}}}, "notes_on_the_results": {"notes_with_values_in_HSE06_unless_they_name_another_method": ["In As_O(+6), As has left its site.", "As_O(+6) is never the lowest charge (a negative U), by at least 1.10 eV: +7 and +5 are equal at 1.35 eV from the valence band's edge.", "This As_O(+5) lies 0.82 eV above the lowest that was found at that charge, and so is metastable. The level between the two charges' lowest states is at 0.25 eV from the valence band's edge.", "In As_O(+5), As has left its site.", "In HSE06, DD-r²SCAN, HISS and r²SCAN the charge correction of As_O(+6) is large or fits poorly, so the level is less sure.", "In HISS the charge correction of As_O(+5) is large or fits poorly, so the level is less sure."]}, "run_times": ["HSE06 relaxation and search for lower electronic states in our DFT code, 4 runs (144 atoms): 24 to 28 s each on one H100.", "HSE06 in our DFT code: both charges' relaxations, the points of both curves, and the searches for lower electronic states (144 atoms): 157 s on one H100.", "HSE06 relaxation of the perfect supercell, and band edges in the primitive cell, in our DFT code (144 atoms): 16 s on one H200.", "HSE06 electron–phonon couplings with the band edges in our DFT code (144 atoms): 131 s on one H100.", "DD-r²SCAN in our DFT code: both charges' relaxations, the points of both curves, and the searches for lower electronic states (144 atoms): 224 s on one H100.", "DD-r²SCAN relaxation of the perfect supercell, and band edges in the primitive cell, in our DFT code (144 atoms): 24 s on one H200.", "HISS in our DFT code: both charges' relaxations, the points of both curves, and the searches for lower electronic states (144 atoms): 213 s on one H100.", "HISS relaxation of the perfect supercell, and band edges in the primitive cell, in our DFT code (144 atoms): 33 s on one H200.", "r²SCAN in our DFT code: both charges' relaxations, the points of both curves, and the searches for lower electronic states (144 atoms): 745 s on 32 vCPUs (AMD EPYC 9755).", "r²SCAN relaxation of the perfect supercell, and band edges in the primitive cell, in our DFT code (144 atoms): 12 s on 32 vCPUs (AMD EPYC)."]}